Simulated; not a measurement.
{"material": "A free film of tetragonal (P4₂/nmc) HfO2 with (101) faces, 5 layers of cations thick, at its crystal's own lattice, with 1 × (HF taken up) on each face of the cell", "series": ["A free film of tetragonal (P4₂/nmc) HfO2 with (101) faces, 5 layers of cations thick, at its crystal's own lattice, with both faces ended alike. What changes is the ending.", "A free film of HfO2 with faces that come from the fluorite cube's {111}, 5 layers of cations thick, at its crystal's own lattice, with 1 × (HF taken up) on each face of the cell. What changes is the phase and its face.", "A free film of a compound in the phase tetragonal (P4₂/nmc) with (101) faces, 5 layers of cations thick, at its crystal's own lattice, with 1 × (HF taken up) on each face of the cell. What changes is the compound.", "A free film of tetragonal (P4₂/nmc) HfO2 with (101) faces, 5 layers of cations thick, at its crystal's own lattice, with n × (HF taken up) on each face of the cell. What changes is the number n."], "method": "Plane-wave PAW DFT in VASP 6.6.1, with static nuclei and a 600 eV cutoff, on a neutral periodic film of Hf20O40F2H2 with 14 Å of vacuum and a dipole correction. It was cut from the crystal's r²SCAN+rVV10 structure (indexed on a cell of 3.565, 3.565 and 5.157 Å at 90.0°, 90.0° and 90.0°), with a face of 7.131 × 7.212 Å at 60.4°. Energies are on a 1×2 k-mesh that is shifted off Γ. Levels are on a 2×2 one with Γ, which can miss a band's edge, and so are HSE06's energies, as differences from r²SCAN+rVV10's. One-shot HSE06 is HSE06's energy and levels on r²SCAN+rVV10's orbitals, without self-consistency. There is no vibrational energy, substrate or electrode. The learned potential PET-MAD, with an electrostatic term of ours, relaxed 423 arrangements of a face on 1 cut of the crystal, with the inside held, and then 40 whole films. It also relaxed 2 starts made from the forms that like films take at another thickness or strain, in a smaller cell or in a like compound. With steps from PET-MAD, r²SCAN+rVV10 relaxed 1 structure. No larger cell was searched, and no other phase unless this film or a like one fell into it. Every atom was free, with no symmetry. The other functionals' values are single points on that structure and on its crystal's. By our own marks, a film keeps its phase if at most a twentieth of its middle layers' bonds break, as few are new, and as vectors they lie within 0.3 Å of the crystal's on average, and keep 40% of the differences between their lengths. A bond that moves by over 1.2 Å counts as broken.", "known_errors": ["We have no measured energy for this sort of ending.", "The crystals' ionisation energies in HSE06, one-shot or self-consistent, against 9 from photoemission on oxides and GaN: 7% off on average (our mark is 10%), and 3 are too large in size; the changes between them are 71% off (mark 50%), and 24 of 27 go the right way. This missed our marks.", "A search with twice the effort, from another seed, found a lower form, by over 0.02 J/m², in 3 of 34 films with an ending or moved ions that keep their phase. The largest gain was 0.09 J/m², or 8% of their mean surface energy.", "The records give the forms so found, but a film with no such start may have missed as much.", "With hydrogen on the faces, the levels depend on which of several nearly tied arrangements is lowest. In 33 of our first 94 watered films with several forms, those within 0.1 eV of each other differed by over 0.5 eV in the vacuum's step, and by up to 1.9 eV, or 30% of an ionisation energy.", "In PBEsol, Quantum ESPRESSO's energies for each area differ from VASP's by 1.1% on average, in 82 of our bare films.", "On average over the 348 of our bare HfO2 films that had both, one-shot HSE06 differs from self-consistent HSE06 by 0.3% in the energy for each area, +0.05 eV (+0.6%) in the ionisation energy and +0.13 eV (+2.5%) in the gap.", "Another code, our DFT code, with its own PAW files, puts the polar, antipolar and tetragonal crystals' r²SCAN+rVV10 energies over the monoclinic's within 2.1 meV per cation of VASP's, and within 3.5%."], "doubts": ["Some of these results are doubtful; see the notes after them."], "thickness_at_the_crystal's_density_nm": 1.47, "r²SCAN+rVV10_phase": "Of the 64 bonds that its middle has as cut, it has broken 0, and it has made 0 new. As vectors they lie 0.06 Å from the crystal's, and have 92% of the differences between their lengths. The coordination there is 6.9. So it keeps its phase.", "energies": {"about": "The film's energy over that of its crystal and the gases, for the area of its two faces, so it's their mean. The cell takes up 2 HF, as free molecules at 0 K.", "surface_energy_J_per_m2": {"r²SCAN+rVV10": 0.668, "r²SCAN": 0.457, "PBEsol": 0.43, "LDA": 0.542, "one-shot HSE06": 0.389, "spread_as_percent_of_the_main_value": 42}, "the_compound's_usual_phase": "monoclinic (P2₁/c)", "the_film's_energy_over_that_phase's_crystal_and_the_gases_meV_per_cation": {"r²SCAN+rVV10": 314.2, "r²SCAN": 274.9, "PBEsol": 254.8, "LDA": 265.7, "one-shot HSE06": 264.0}, "its_own_crystal's_part_of_that_meV_per_cation": {"r²SCAN+rVV10": 127.8, "r²SCAN": 147.5, "PBEsol": 134.8, "LDA": 114.6, "one-shot HSE06": 155.5}, "coverage": "2.24 × (HF taken up) per nm²", "energy_of_the_change_from_the_bare_film_eV": {"for": "each (HF taken up)", "r²SCAN+rVV10": -2.48, "r²SCAN": -2.397, "PBEsol": -2.265, "LDA": -2.61, "one-shot HSE06": -2.271, "methods_agree_on_the_sign": "yes"}}, "r²SCAN+rVV10_stress": {"about": "The film's stress beyond its crystal's, as the mean of its two faces. It's positive where a face would shrink, and x is along the cell's first axis.", "surface_stress_N_per_m": {"xx": 2.05, "yy": 3.66, "xy": 1.18}}, "levels_eV": {"the_top's_vacuum_over_the_bottom's": {"r²SCAN+rVV10": 0.0, "r²SCAN": 0.0, "PBEsol": 0.0, "LDA": 0.0}, "about_the_edges": "Against the vacuum beside each face. The film's own edges are its last filled and first empty levels, wherever in the film they lie. The crystal's edges are those of the bulk, placed by the mean potential at the middle layers' cations, so they leave out surface states and confinement.", "the_film's_own_edges": {"r²SCAN+rVV10": {"top": {"ionisation_energy": 7.66, "electron_affinity": 2.71}, "bottom": {"ionisation_energy": 7.66, "electron_affinity": 2.72}, "gap": 4.95}, "one-shot HSE06": {"top": {"ionisation_energy": 8.42, "electron_affinity": 2.24}, "bottom": {"ionisation_energy": 8.42, "electron_affinity": 2.25}, "gap": 6.17}}, "the_crystal's_edges": {"r²SCAN+rVV10": {"top": {"ionisation_energy": 7.87, "electron_affinity": 2.69}, "bottom": {"ionisation_energy": 7.87, "electron_affinity": 2.69}, "gap": 5.18}, "one-shot HSE06": {"top": {"ionisation_energy": 8.58, "electron_affinity": 2.23}, "bottom": {"ionisation_energy": 8.58, "electron_affinity": 2.23}, "gap": 6.35}}, "change_in_the_crystal's_ionisation_energy_from_the_bare_film_as_the_faces'_mean": {"r²SCAN+rVV10": 0.19, "one-shot HSE06": 0.2, "methods_agree_on_the_sign": "yes"}, "a_triplet's_energy_over_this_state_in_r²SCAN+rVV10": "about 5.4. "}, "r²SCAN+rVV10_structure": {"about": "Coordinations are Hoppe's effective ones, with their weighted bond lengths. An anion's charge is Bader's, with its hydrogens'. A face's anions are those down to 1.2 Å under its outer layer of cations.", "space_group_within_0.05_A": "P-1", "its_cut_leaves_two_like_faces": true, "the_crystal": {"coordination": 6.8, "bond_A": 2.143, "bader_charge_e": 2.68, "anions": ["8 O on 4 cations at 2.21 Å, -1.34 e"]}, "layers_of_cations_from_the_top": {"coordination": [5.9, 6.9, 6.9, 6.9, 5.9], "bond_A": [2.115, 2.147, 2.15, 2.148, 2.115], "bader_charge_e": [2.67, 2.68, 2.68, 2.68, 2.67]}, "spacings_between_them_A": [2.907, 2.927, 2.927, 2.907], "their_changes_from_the_crystal's_percent": [-0.9, -0.2, -0.2, -0.9], "each_face's_anions_and_any_foreign_ones_inside": {"top": ["1 F on 1 cation at 1.94 Å, -0.72 e", "5 O on 3 cations at 2.15 Å, -1.33 e", "2 O on 4 cations at 2.18 Å, -1.32 e", "1 OH on 2 cations at 2.22 Å, -0.69 e"], "bottom": ["1 F on 1 cation at 1.94 Å, -0.72 e", "5 O on 3 cations at 2.15 Å, -1.33 e", "2 O on 4 cations at 2.18 Å, -1.32 e", "1 OH on 2 cations at 2.22 Å, -0.69 e"]}, "cell_A": [[7.131, 0.0, 0.0], [3.565, 6.269, 0.0], [0.0, 0.0, 29.7]], "fractional_positions": {"F": "0.7428 0.4350 0.7643; 0.1824 0.2152 0.2357", "H": "0.4499 0.5971 0.7603; 0.4752 0.0531 0.2397", "O": "0.3489 0.6483 0.7354; 0.9541 0.6123 0.7191; 0.4697 0.0685 0.7186; 0.9617 0.0621 0.7161; 0.1181 0.2641 0.6762; 0.5985 0.3139 0.6755; 0.6104 0.7116 0.6710; 0.1575 0.7281 0.6643; 0.7631 0.9450 0.6308; 0.2835 0.9493 0.6245; 0.3015 0.3843 0.6202; 0.8111 0.3932 0.6166; 0.4451 0.6028 0.5794; 0.9440 0.6187 0.5770; 0.9648 0.0496 0.5703; 0.4840 0.0505 0.5691; 0.1094 0.2726 0.5294; 0.6160 0.2767 0.5287; 0.6424 0.7083 0.5210; 0.1452 0.7171 0.5190; 0.7800 0.9330 0.4809; 0.2827 0.9418 0.4790; 0.3091 0.3733 0.4713; 0.8158 0.3775 0.4706; 0.4411 0.5996 0.4309; 0.9603 0.6005 0.4297; 0.9811 0.0314 0.4230; 0.4801 0.0473 0.4206; 0.1140 0.2569 0.3834; 0.6237 0.2658 0.3798; 0.6415 0.7008 0.3755; 0.1621 0.7051 0.3692; 0.7677 0.9220 0.3356; 0.3147 0.9386 0.3289; 0.3266 0.3362 0.3245; 0.8071 0.3860 0.3238; 0.9635 0.5880 0.2839; 0.4554 0.5817 0.2814; 0.9711 0.0379 0.2809; 0.5764 0.0017 0.2646", "Hf": "0.8103 0.4100 0.7004; 0.7866 0.9200 0.6983; 0.2845 0.9261 0.6940; 0.2804 0.4307 0.6930; 0.6246 0.7454 0.6001; 0.6266 0.2508 0.5996; 0.1253 0.2485 0.5977; 0.1274 0.7497 0.5968; 0.4618 0.0767 0.5006; 0.9623 0.5759 0.5004; 0.9630 0.0741 0.4996; 0.4634 0.5733 0.4994; 0.7978 0.9004 0.4032; 0.7998 0.4017 0.4023; 0.2986 0.3993 0.4004; 0.3006 0.9047 0.3999; 0.6447 0.2195 0.3070; 0.6406 0.7240 0.3060; 0.1385 0.7301 0.3017; 0.1148 0.2401 0.2996"}}, "notes_on_the_results": {"doubts": ["The bare film that its change counts from is only metastable, 0.09 J/m² over one that has left the phase, in r²SCAN+rVV10."]}, "run_times": ["a crystal's r²SCAN+rVV10 relaxation in VASP, with steps from PET-MAD (12 atoms): 264 s on 8 vCPUs (AMD EPYC).", "a search of the faces with the learned potential PET-MAD, 5 runs (60 to 64 atoms): 212 to 386 s each on 16 vCPUs (AMD EPYC, Intel Xeon).", "a film's r²SCAN+rVV10 relaxation in VASP, with steps from PET-MAD, 4 runs (60 to 64 atoms): 738 to 1,629 s each on 16 vCPUs (AMD EPYC, Intel Xeon).", "relaxations with the learned potential PET-MAD, 3 runs (60 to 64 atoms): 44 to 65 s each on 8 vCPUs (AMD EPYC).", "a film's single points in VASP, in r²SCAN+rVV10, r²SCAN, PBEsol and the LDA, with Bader's charges by critic2, 2 runs (60 to 64 atoms): 1,110 to 1,176 s each on 16 vCPUs (AMD EPYC).", "a film's r²SCAN+rVV10 single point in VASP, as a triplet (64 atoms): 3,171 s on 16 vCPUs (Intel Xeon).", "a film's one-shot HSE06 single point in VASP, after one in r²SCAN+rVV10, 2 runs (60 to 64 atoms): 1,166 to 1,180 s each on 16 vCPUs (AMD EPYC).", "a crystal's single points in VASP, in r²SCAN+rVV10, r²SCAN, PBEsol and the LDA, with Bader's charges by critic2, 2 runs (12 atoms): 244 to 288 s each on 8 vCPUs (AMD EPYC).", "a crystal's one-shot HSE06 single point in VASP, after one in r²SCAN+rVV10, 3 runs (12 atoms): 135 to 234 s each on 8 vCPUs (AMD EPYC).", "a crystal's r²SCAN+rVV10 relaxation in VASP, with steps from PET-MAD (12 atoms): 473 s on 16 vCPUs (AMD EPYC).", "a crystal's single points in VASP, in r²SCAN+rVV10, r²SCAN, PBEsol and the LDA, with Bader's charges by critic2 (12 atoms): 176 s on 16 vCPUs (AMD EPYC).", "a molecule's r²SCAN+rVV10 relaxation in VASP, and its single points in the other functionals (2 atoms): 496 s on 16 vCPUs (AMD EPYC)."]}